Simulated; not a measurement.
{"formula": "PtOF2", "space_group": "Pca2_1", "property": "point defect", "of": {"defect": "Pt vacancy"}, "method": {"name": "r²SCAN+rVV10 supercell at one k-point, searched from several starting structures in PBEsol, corrected for its size, and set against HSE06's band edges", "program": "VASP 6.6.1, with our DFT code for the band edges and the permittivity, and pydefect 0.10.1 for the correction"}, "notes": ["Charges from +2 to −4 were calculated, in a supercell of 64 atoms whose images lie 9.8 Å apart. There, at one mean-value k-point, away from Γ, VASP relaxed 59 defect structures with PBEsol, and then, with r²SCAN+rVV10, the best at each charge that the defect held. A relaxation stops, often at its first step in the second functional, once it is predicted to gain under 4 meV more in the first or 8 meV in the second, and that gain is counted. One that runs out of steps may have up to 50 meV left. The size correction (after Kumagai and Oba) uses a static permittivity of 4.4 to 8.6 by axis.", "At a charge of −2 or above, the vacancy's holes can bond the anions around it in many ways. So further starting structures brought those anions together, or moved one towards the empty site. The most promising new structures, if any, were also relaxed in r²SCAN+rVV10, and count where it finds them clearly lower. A still lower one isn't ruled out.", "The remaining notes are on the crystal's structure and ground state.", "With spin–orbit coupling a gap in r²SCAN+rVV10 is usually too narrow, so it needn't be nearer the real one than the gap without."], "caution": "Some of these results are doubtful; see the notes after them.", "values": {"host_band_gap_eV": 2.42, "stable_charges": null, "transition_levels": [{"charges": "0/-1", "above_valence_band_eV": null, "below_conduction_band_eV": null}, {"charges": "-1/-2", "above_valence_band_eV": null, "below_conduction_band_eV": null}], "formation_energy_with_fermi_level_at_valence_band_top_eV": {"0": null, "-1": null, "-2": 8.35, "-4": null}, "formation_energy_with_fermi_level_in_mid_gap_eV": null, "growth_for_these_energies": {"chemical_potentials_from_elements_at_0_K_eV": {"Pt": -0.13}, "in_equilibrium_with": ["the phases into which the crystal would decompose, in its place", "solid PtO₂ from the Materials Project", "solid Pt₃O₄ from the Materials Project"]}, "unpaired_electrons": {"-1": 1, "-2": 0}}, "structure": {"cell": {"a": 4.895, "b": 7.478, "c": 4.938}, "sites": [["Pt", "4a", 0.007, 0.1625, 0], ["O", "4a", 0.1461, 0.0721, 0.3508], ["F", "4a", 0.1541, 0.3816, 0.1218], ["F", "4a", 0.1644, 0.7339, 0.1675]], "relaxed_in": "r²SCAN+rVV10", "starting_structure": "a calculated one from the Open Quantum Materials Database"}, "ground_state": {"method": "r²SCAN+rVV10", "program": "our DFT code", "energy_above_hull_meV_per_atom": 40, "magnetic_order": "none"}, "notes_on_the_results": {"notes": ["Aligned by the mean electrostatic potential, HSE06's valence-band top lies 1.04 eV below r²SCAN+rVV10's, and its conduction-band bottom 0.42 eV above r²SCAN+rVV10's, whose gap is 0.95 eV with the supercell's settings. These values leave out spin–orbit coupling, which narrows the ground state's gap by 0.18 eV. Unless it is said below, a deep level stays put while those edges move, so its depth changes by that edge's shift.", "The level (0/−1) isn't given: a further hole may well be held like the one before it, but this method can't show how deeply. It isn't known whether the defect can turn positive.", "At a charge of −2, one F atom nearby moves 1.5 Å, and then has 1 O at 1.46 Å. At a charge of −1, with one unpaired electron and 50% of the atoms' spin on two O, one F atom nearby moves 1.6 Å, and then has 1 O at 1.48 Å.", "At a charge of −4 it or the atoms near it can rearrange, but the best such structure that was found didn't come out stable: its 3 nearest F (at first 1.89 to 2.02 Å away) move by up to 0.3 Å outwards, and its 3 nearest O (at first 1.97 to 2.04 Å away) move by under 0.05 Å on average.", "By these energies the crystal can't form from F₂ and O₂ at 1000 K and 1 bar (−1.09 eV for F and −1.10 eV for O), so, of the growths that its competing phases allow, the one that needs the least of those gases is taken, whether or not it is the best. These energies put the crystal 40 meV per atom above its competing phases of other formulas, so it is taken as level with them, which narrows the chemical potentials' range or fixes them.", "This method gives each carrier all of its band edge's move from r²SCAN to HSE06, or none of it, though a carrier may really take a part. Carriers that several atoms near the defect share are given none, which may leave the calculated state too low at a charge of −1 and −3. So the energy at a charge of −1 or −3 turns on that, and isn't settled. That leaves the list of stable charges, the formation energy in mid-gap and the levels (0/−1) and (−1/−2) unsettled.", "These further numbers aren't settled. By r²SCAN+rVV10's own states, at 0, −1, −2, −3 and −4, (0/−1) lies 0.94 eV inside the valence band. A carrier in a wide orbital is counted from its band edge there, and moves with it from r²SCAN to HSE06. The energy of so spread a hole depends on the cell. At its one k-point, the perfect crystal's highest filled level lies 0.06 eV below the valence-band top.", "These numbers aren't settled, and are only for information. The charges that came out stable are 0, −1 and −2. With the Fermi level at the valence-band top, the formation energy came out at 6.09 eV or less at a charge of 0, 6.34 eV at −1 and 10.94 eV at −3. A bound isn't a run's energy, but that of the next charge with a weakly bound carrier added. In mid-gap the formation energy came out at 5.13 eV.", "The size correction reaches 4.4 eV, so the energy at a charge of −2 and −4 is less sure. Only the nearest neighbours are listed, so longer bonds may be left out. In such a compound of Pt, HSE06's gap may be too wide as well as too narrow, and the levels' depths err with it. The edges' error also passes into the formation energies of charged states, and of those with a shallow or localised carrier.", "At one or more charges, the potentials at the distant atoms, on which the correction for the supercell's size is aligned, disagree among themselves. So that correction is unusually uncertain there, and the values that it's likeliest to spoil aren't given.", "The remaining notes are on the crystal's structure and ground state.", "In our tests on compounds of Rh, Ir, Pd, Pt or Au with oxygen or a halogen, so narrow a gap in r²SCAN+rVV10 was typically 45 to 65% narrower than HSE06's, which may itself be too wide."], "on_the_method": {"known_error": "This sort of defect wasn't checked systematically, but donors' levels deeper than 0.1 eV were 0.4 eV from measured ones on average, and anion vacancies' 0.6 eV; formation energies were 0.5 eV off for Schottky and Frenkel pairs, nearly all in halides, and a like calculation of neutral oxygen vacancies was 0.8 eV off."}}, "run_times": {"this_property": ["Our DFT code, r²SCAN single point, 2 runs (16 atoms): 10 s (75 k-points) and 19 s (216 k-points) on 4 vCPUs (AMD EPYC).", "Our DFT code, r²SCAN single point with band energies (16 atoms, 75 k-points, bands at 95 k-points): 14 s on 16 vCPUs (AMD EPYC).", "Our DFT code, r²SCAN single point with band energies (16 atoms, 75 k-points, bands at 28 k-points): 15 s on 4 vCPUs (AMD EPYC).", "Our DFT code, HSE06 single point with band energies (16 atoms, 96 k-points, bands at 1 k-point): 93 s on 16 vCPUs (AMD EPYC).", "Our DFT code, r²SCAN single point with band energies (16 atoms, 96 k-points, bands at 4 k-points): 16 s on 4 vCPUs (AMD EPYC).", "Our DFT code, r²SCAN DFPT Γ-point phonons, permittivity and Born charges with their ground state (16 atoms, 150 k-points, further k-points of its own for the field's response): 90 s on 16 vCPUs (AMD EPYC).", "pydefect, finite-size charge corrections, 56 runs: 2 to 4 s each on 4 vCPUs, summing to 2.1 min.", "Its runs, timed or not, include those on the perfect crystal, and any on an element, but not those behind its hull of competing phases."]}}